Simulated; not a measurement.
{"formula": "MnNiRh3", "space_group": "Pnma", "property": "magnetic ground state among collinear orders", "method": {"name": "r²SCAN", "program": "dft", "known_error": "On metals of V to Ni other than oxides and halides in our tests, it told rightly whether a magnet has a net moment or is an antiferromagnet in 82 of 96, made strong magnets' net moments 14% too large on average, and gave moments to 13 of 22 that have no magnetic order. Its competing phases and elements may have used any of our builds. Put on one zero, their energies agreed within 0.13 meV per atom in nine of ten, but about one magnetic run in fifty ended in another state."}, "notes": ["The moments are spins alone, and a site's is that within a sphere whose radius is about 0.4 of its atom's shortest bond.", "A label such as Rh1 counts that element's sites, in the structure's order.", "Plain r²SCAN's moments in the antiferromagnetic metals that we tested were about right where the measured ones are large, but 1 to 2 μB too high where those are about 2 μB or less. Plain r²SCAN also gives moments, small or large, to many metals that have no magnetic order."], "caution": "Some of these results are doubtful; see the notes after them.", "values": {"magnetic_order": "antiferromagnetic", "kind_of_order_is_decided_in_this_method": true, "net_moment_μB_per_formula_unit": 0.0, "site_moments_μB": {"Mn": [3.63, -3.63], "Ni": [0.67, -0.67], "Rh1": [0.07, -0.07], "Rh2": [0.03, -0.03], "Rh3": [0.09, -0.09]}, "list_of_orders": [{"order": "the ground state's order (spins opposed in none of the Mn–Mn pairs at 3.71 Å, none at 3.79 Å and all at 4.52 Å)", "energy_meV_per_magnetic_atom": -23}, {"order": "spins opposed in none of the Mn–Mn pairs at 3.71 Å, all at 3.79 Å and half at 4.52 Å", "energy_meV_per_magnetic_atom": -7.0}, {"order": "spins opposed in half of the Mn–Mn pairs at 3.71 Å, none at 3.79 Å and all at 4.52 Å", "energy_meV_per_magnetic_atom": -6.9}, {"order": "spins opposed in all of the Mn–Mn pairs at 3.71 Å, none at 3.79 Å and all at 4.52 Å", "energy_meV_per_magnetic_atom": -6.4}, {"order": "parallel spins on Mn with Ni opposed", "energy_meV_per_magnetic_atom": 0}]}, "structure": {"cell": {"a": 5.28, "b": 3.771, "c": 13.172}, "sites": [["Mn", "4c", 0.107, 0.25, 0.1496], ["Ni", "4c", 0.132, 0.25, 0.5489], ["Rh", "4c", 0.1035, 0.25, 0.3549], ["Rh", "4c", 0.1373, 0.25, 0.9523], ["Rh", "4c", 0.1496, 0.25, 0.7476]], "relaxed_in": "r²SCAN", "starting_structure": "a calculated one from the Alexandria database"}, "ground_state": {"method": "r²SCAN", "program": "dft", "energy_above_hull_meV_per_atom": 43}, "notes_on_the_results": {"notes": ["By their coarse meshes of k-points, the list's energies can be several meV off.", "Spins are opposed in all of the Ni–Ni pairs at 2.68 Å and in none of the Mn–Ni pairs at 2.69 Å.", "This is the lowest state found from 11 collinear starts. The list's distances and energies, per Mn or Ni atom, are from rougher runs with fewer k-points, on the structure relaxed from parallel spins. With the two compared states relaxed and with the full k-points, this state lies 27 meV per Mn or Ni atom below the state whose large Mn spins are parallel. The list leaves out further states, from −3.7 up."]}}